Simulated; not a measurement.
{"formula": "Y2Fe7B3", "space_group": "P6/mmm", "property": "relaxed structure and formation energy", "method": {"name": "r²SCAN", "program": "dft", "known_error": "On magnetic metals in our tests, it missed measured formation enthalpies by 0.08 eV per atom and volumes by 2% on average. Its competing phases and elements may have used any of our builds. Put on one zero, their energies agreed within 0.13 meV per atom in nine of ten, but about one magnetic run in fifty ended in another state."}, "notes": ["A learned potential took the relaxation's first steps, and DFT finished it. No distortion of lower symmetry was looked for, except any that an order of spins or orbitals brings, so the crystal may be unstable against one.", "The hull is built from a list of measured and predicted phases of these elements, in the same method. Most of those were relaxed by a learned potential and then loosely by DFT, which in a few left the potential's cell as it was.", "In our tests the cohesive energies of 22 transition metals missed by 0.4 eV per atom on average, and a compound carries its elements' errors in proportion.", "The states at the Fermi level are averaged over about 0.1 eV.", "A label such as Y1 counts that element's sites, in the structure's order.", "The formation energy is relative to hcp Y (ferromagnetic in r²SCAN, unlike the real metal; the moments lower that metal by about 40 meV per Y atom), ferromagnetic bcc Fe and α-rhombohedral B.", "Our list of phases has no other structure of this formula, so none was compared.", "r²SCAN puts the magnetic metals Cr, Fe and Co too low in energy beside many of their compounds, so one that has been made can seem unstable, most of all where that element is among its competing phases. In our tests, the formation energies of CoSb, Co₂P, Zr₂Co, HfCo₂, FeGe, FeSi and Cr₃Si lay about 0.1 to 0.2 eV per atom above measured ones, but those of Pt's alloys with Cr or Fe (CrPt₃, FePt, FePt₃ and Fe₃Pt) lay about as far below.", "r²SCAN can give a metal moments that are too large, or that the real one lacks, and can choose the wrong order."], "caution": "Some of these results are doubtful; see the notes after them.", "values": {"formation_energy_eV_per_atom": -0.208, "energy_above_hull_meV_per_atom": 50, "cohesive_energy_eV_per_atom": 5.16, "band_gap_eV": 0.0, "states_at_fermi_level_per_eV_per_atom": 0.26, "unenhanced_sommerfeld_coefficient_mJ_per_K2_per_mol_of_atoms": 0.62, "density_g_per_cm3": 6.63, "volume_Å3_per_atom": 12.55, "magnetic_order": "antiferromagnetic", "kind_of_order_is_decided_in_this_method": true, "net_moment_μB_per_formula_unit": 0.0, "dimensions_of_bonding": 3, "is_polar": false, "nearest_neighbours_Å": {"Fe–B": 2.11, "Fe–Fe": 2.51, "Y–Fe": 2.93}, "neighbours": {"Y1": "18 Fe (6 at 2.98 and 12 at 3.28 Å) and 2 Y at 3.39 Å", "Y2 and Y3": "6 B at 2.98 Å, 12 Fe at 2.93 to 3.05 Å and 2 Y at 3.13 to 3.39 Å", "Fe1": "9 Fe (6 at 2.51 and 3 at 2.98 Å) and 3 Y at 2.98 Å", "Fe2": "2 B at 2.11 Å (90° apart), 6 Fe (2 at 2.51 and 4 at 2.58 Å) and 4 Y (2 at 2.93 and 2 at 3.28 Å) [1 more Fe at 3.00 Å]", "Fe3": "4 B (2 at 2.11 and 2 at 2.12 Å), 4 Fe at 2.58 Å and 4 Y (2 at 2.99 and 2 at 3.05 Å) [2 more Fe at 3.00 Å]", "B1 and B2": "6 Fe at 2.11 to 2.12 Å and 3 Y at 2.98 Å [BFe₆Y₃ tricapped trigonal prism]"}, "lowest_mixture_of_other_formulas": [{"formula": "Y2Fe14B", "space_group": "P4_2/mnm", "share_of_atoms": 0.708, "formation_energy_eV_per_atom": -0.089, "structure_is_from": "the Materials Project"}, {"formula": "Y2B5", "space_group": "P2_1/c", "share_of_atoms": 0.292, "formation_energy_eV_per_atom": -0.668, "structure_is_by_analogy": true}], "energy_above_that_mixture_meV_per_atom": 50}, "structure": {"cell": {"a": 5.165, "c": 13.037}, "sites": [["Y", "1a", 0, 0, 0], ["Y", "1b", 0, 0, 0.5], ["Y", "2e", 0, 0, 0.2601], ["Fe", "2c", "1/3", "2/3", 0], ["Fe", "6i", 0.5, 0, 0.1546], ["Fe", "6i", 0.5, 0, 0.385], ["B", "2d", "1/3", "2/3", 0.5], ["B", "4h", "1/3", "2/3", 0.269]], "relaxed_in": "r²SCAN", "before_relaxation": {"source": "a guess, made by putting other elements into another crystal's structure, and relaxing or resizing it with learned potentials", "space_group": "P6/mmm", "cell": {"a": 5.105, "c": 13.22}, "sites": [["Y", "1a", 0, 0, 0], ["Y", "1b", 0, 0, 0.5], ["Y", "2e", 0, 0, 0.2605], ["Fe", "2c", "1/3", "2/3", 0], ["Fe", "6i", 0.5, 0, 0.1517], ["Fe", "6i", 0.5, 0, 0.3814], ["B", "2d", "1/3", "2/3", 0.5], ["B", "4h", "1/3", "2/3", 0.2649]]}}, "notes_on_the_results": {"notes": ["The relaxed crystal is itself among the listed phases, one built by analogy with a form of Y₂Co₇B₃.", "Against the structure on which the magnetic orders were first compared, the lowest one's relaxation strains the crystal by up to 2.5% and shifts atoms by up to 0.05 Å."]}, "run_times": {"relaxation_and_ground_state": ["The learned potential PET-OMat, first guess at the structure, which DFT may not use (24 atoms): 8 s on 4 vCPUs (Intel Xeon).", "r²SCAN single point (24 atoms, 50 k-points, spin-polarised): 56 s on 4 vCPUs (AMD EPYC).", "r²SCAN single point, 7 runs (spin-polarised, light settings): from 18 s to 62 s (both of those: 24 atoms, 192 k-points) on 16 vCPUs, summing to 4.5 min.", "r²SCAN single point (24 atoms, 192 k-points, spin-polarised, light settings): 16 min on 32 vCPUs (Intel Xeon).", "r²SCAN relaxation, 5 runs (spin-polarised): from 28 s (24 atoms, 192 k-points, 7 steps) to 1.9 min (24 atoms, 192 k-points, 10 steps) on 16 vCPUs, summing to 4.6 min.", "r²SCAN single point (24 atoms, 192 k-points, light settings): 39 s on 4 vCPUs (Intel Xeon).", "r²SCAN single point, 75 runs (spin-polarised): from 9 s to 16 min (both of those: 24 atoms, 192 k-points, light settings) on 16 vCPUs, summing to 76 min.", "r²SCAN single point with band energies (48 atoms, 200 k-points, bands at 66 k-points, spin-polarised): 4.6 min on 16 vCPUs (Intel Xeon).", "Together these used 32 vCPU-hours."]}}